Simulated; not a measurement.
{"formula": "CsRbHfSe3", "space_group": "C2/c", "property": "effective masses", "method": {"name": "r²SCAN+rVV10 without spin–orbit coupling or phonons, as the bare bands' conductivity masses, averaged over each edge's carriers at 300 K", "program": "The DFT code and BoltzTraP2 26.3.1", "known_error": "In our tests against HSE06 with spin–orbit coupling, r²SCAN's mean masses were 8% off for the electrons of 12 semiconductors and 13% off for the holes of nine, which were mostly too light."}, "notes": ["A carrier's mass is the harmonic mean over directions.", "The distance to the next band is the least at one k-point, among the states within 0.1 eV of the edge.", "Coordinates of k are in the reciprocal axes of the conventional cell.", "The remaining notes are on the crystal's structure and ground state.", "The gap in r²SCAN+rVV10 is typically 20 to 30% too narrow, by our tests."], "structure": {"cell": {"a": 7.708, "b": 16.079, "c": 7.102, "beta": 106.35}, "sites": [["Cs", "4e", 0, 0.2508, 0.25], ["Rb", "4e", 0, 0.599, 0.25], ["Hf", "4e", 0, 0.9559, 0.25], ["Se", "4e", 0, 0.8006, 0.25], ["Se", "8f", 0.2187, 0.0456, 0.5121]], "relaxed_in": "r²SCAN+rVV10", "starting_structure": "a calculated one from the Alexandria database"}, "values": {"electron_mass_mₑ": 1.7, "electron_masses_by_direction_mₑ": {"at 16° from [10−1]": 1.0, "at 11° from [101]": 2.4, "along b": 3.1}, "electron_density_of_states_mass_mₑ": 2.8, "effective_density_of_conduction_states_at_300_K_per_cm3": 1.1e+20, "conduction_bottom_at": "near k = (0.27, 1, 0.35)", "distance_to_the_next_conduction_band_eV": 0.25, "hole_mass_mₑ": 1.4, "hole_masses_by_direction_mₑ": {"at 18° from c": 0.64, "at 18° from the normal to the bc plane": 1.6, "along b": 28}, "hole_density_of_states_mass_mₑ": 2.2, "effective_density_of_valence_states_at_300_K_per_cm3": 8.3e+19, "valence_top_at": "zone-boundary point k = (0, 1, 0)", "distance_to_the_next_valence_band_eV": 0.09}, "ground_state": {"method": "r²SCAN+rVV10", "program": "dft", "energy_above_hull_meV_per_atom": 36, "magnetic_order": "none"}, "run_times": {"this_property": ["r²SCAN+rVV10 single point with band energies, 6 runs (12 atoms, 24 k-points): from 15 s (bands at 46 k-points) to 53 s (bands at 320 k-points) on 16 vCPUs (Intel Xeon), summing to 3.5 min.", "BoltzTraP2, band interpolation and Boltzmann transport (12 atoms, 5 bands, 633 irreducible k-points): 19 s on 4 vCPUs (AMD EPYC).", "Together these used 57 vCPU-minutes."]}}